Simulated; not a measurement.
{"material": "amorphous Si₆₉P₂₁Sr₁₀ oxide", "family": "silicate glasses and oxynitrides", "design": {"base": "Si", "second": "P", "second_percent": 21, "third": "Sr", "third_percent": 10, "fourth": null, "fourth_percent": 0, "nitrogen": 0}, "nominal_atomic_percent": {"O": 66.72, "P": 6.99, "Si": 22.96, "Sr": 3.33}, "method": "One cell of this glass, which learned potentials quenched from the melt and DFT then relaxed. One cell's values scatter about the glass's. Springs kept the hot anions from pairing. So fast a quench leaves more disorder than a real glass has, and the composition may really crystallise or unmix. VASP then calculated the cells in r²SCAN+rVV10 at one k-point, without spin. A cell counts as relaxed if no force is over 0.15 eV/Å. A learned potential proposes how the ions follow a strain or a field, and directions in which it slides are pinned. That can leave one cell's modulus a fifth too high. The moduli are Voigt's averages, an upper bound. Neighbours are counted within 1.32 times the cation's usual distance to its three nearest anions, and their means are over the cations. The mean bond length averages each kind of bond's median. The formation energy is from the elements' crystals and molecules, whose runs had their own cutoff and k-meshes, with no correction. The electrons' responses are plain r²SCAN's. The spectrum is of independent electrons on a finer mesh, with the empty bands raised by HSE06's shift. Tauc's line is fitted where α is 30,000 to 200,000 per cm, and no gap is given where it ends well below the cells' lowest transitions. The index is at 633 nm, from ε∞ in a finite field, with that spectrum's dispersion.", "check_against_measurements": {"summary": "Against measurements on dense films and bulk glasses of oxides and oxynitrides, this method's mean error, and its root-mean-square error in a change, were: density 1% low and 5% (45 cases); Young's modulus 18% low and 21% (29 cases); index 1% high and 3% (34 cases); dielectric constant κ 3% low and 37% (76 cases); Tauc gap 13% low and 23% (31 cases, and 1 with no value). Over amorphous materials of all sorts, they were 1% high and 2% for 50 bond lengths, and 1% high and 13% for 53 coordination numbers. No formation energy or thermal conductivity was compared.", "properties": {"density": {"bar": "met", "least_change_taken_as_resolved": "12%"}, "Young's modulus": {"bar": "missed, with an error in a change of 21% (23% among films), against a bar of 11% and 64% for predicting no change", "least_change_taken_as_resolved": "26%"}, "refractive index": {"bar": "missed, with an error in a change of 4.1% among films, against a bar of 3.5% and 19% for predicting no change", "least_change_taken_as_resolved": "7%"}, "dielectric constant κ": {"bar": "missed, with an error in a change of 37% (45% among films), against a bar of 15% and 90% for predicting no change", "least_change_taken_as_resolved": "45%"}, "Tauc gap": {"bar": "missed, with an error in a change of 23%, against a bar of 9% and 39% for predicting no change", "least_change_taken_as_resolved": "26%"}, "mean bond length": {"bar": "missed, with an error in a change of 2.7% among films, against a bar of 2% and 22% for predicting no change", "least_change_taken_as_resolved": "4%"}, "mean coordination number": {"bar": "missed, with an error in a change of 13% (15% among films), against a bar of 10% and 69% for predicting no change", "least_change_taken_as_resolved": "17%"}}}, "atoms_in_the_cell": {"O": 69, "P": 8, "Si": 23, "Sr": 3}, "density_g_per_cm3": 2.613, "youngs_modulus_gpa": 52.299, "mean_coordination": 4.059, "mean_bond_length_angstrom": 1.684, "formation_energy_ev_per_atom": -2.816, "static_dielectric_constant": 4.784, "refractive_index": 1.524, "tauc_gap_ev": 7.047, "bulk_modulus_gpa": 30.603, "shear_modulus_gpa": 21.519, "electronic_dielectric_constant": 2.295, "hse06_gap_between_levels_at_gamma_ev": 5.932, "failures": [], "structure_from_the_learned_potential": {"cubic_cell_side_angstrom": 11.215, "positions_angstrom": {"O": [[6.119, 5.811, 2.807], [0.245, 7.189, 1.771], [7.675, 10.489, 3.327], [6.84, 8.178, 3.709], [10.374, 3.304, 10.455], [2.442, 6.535, 6.236], [10.233, 7.785, 10.624], [1.569, 5.005, 8.122], [5.763, 1.366, 3.808], [3.266, 3.943, 6.49], [4.175, 1.482, 5.816], [6.266, 1.773, 9.48], [3.045, 0.88, 10.633], [1.276, 0.682, 8.751], [10.318, 8.539, 3.978], [8.473, 10.418, 7.347], [0.715, 5.391, 10.586], [8.775, 3.873, 6.038], [10.858, 2.579, 7.908], [6.86, 0.937, 1.332], [1.82, 5.258, 4.236], [7.441, 8.386, 10.37], [5.144, 10.034, 3.4], [11.115, 10.071, 1.807], [3.432, 2.04, 8.275], [1.734, 7.853, 4.241], [2.669, 10.219, 1.296], [4.395, 0.886, 1.561], [6.711, 2.348, 6.039], [0.389, 3.745, 1.465], [5.728, 3.191, 2.013], [5.335, 6.242, 10.25], [1.353, 10.401, 3.625], [8.685, 7.098, 5.526], [10.474, 9.584, 8.937], [7.072, 3.909, 4.155], [6.844, 8.555, 6.476], [4.683, 10.073, 10.81], [1.228, 9.052, 10.429], [8.48, 1.918, 4.411], [8.461, 1.429, 10.736], [4.289, 7.393, 3.998], [8.415, 2.943, 8.76], [2.254, 3.015, 3.193], [6.473, 9.186, 1.509], [10.108, 11.119, 4.076], [10.427, 8.777, 6.53], [10.917, 2.328, 3.526], [0.033, 6.496, 5.436], [4.385, 4.239, 4.013], [4.56, 8.183, 8.812], [8.78, 7.913, 1.438], [2.869, 6.809, 10.041], [7.508, 6.425, 7.663], [10.82, 0.125, 6.904], [0.399, 7.342, 8.686], [8.551, 10.433, 0.564], [9.704, 5.544, 0.645], [3.589, 10.607, 8.496], [3.114, 5.244, 1.886], [6.154, 10.992, 6.022], [4.141, 5.871, 8.078], [10.222, 5.06, 8.619], [7.332, 3.721, 10.859], [6.326, 6.385, 5.423], [1.643, 1.788, 6.384], [1.213, 1.181, 1.695], [6.152, 10.171, 8.505], [9.253, 1.263, 1.89]], "P": [[7.351, 7.068, 6.357], [4.219, 6.741, 9.421], [8.278, 0.68, 0.842], [7.84, 3.106, 5.235], [6.54, 9.581, 3.045], [0.066, 8.495, 9.73], [1.535, 6.574, 4.952], [7.417, 2.543, 9.957]], "Si": [[10.031, 10.043, 7.431], [7.789, 8.904, 0.57], [4.781, 9.736, 9.215], [3.143, 2.35, 6.714], [2.954, 4.498, 3.231], [5.79, 4.286, 3.201], [9.661, 1.326, 3.502], [5.716, 1.209, 5.405], [0.522, 1.319, 7.472], [9.95, 3.457, 8.886], [10.159, 7.728, 5.354], [10.89, 4.476, 0.241], [6.928, 10.063, 7.118], [5.782, 6.958, 3.923], [2.858, 0.742, 9.055], [5.659, 1.595, 2.223], [10.943, 9.9, 3.441], [2.88, 5.306, 7.251], [3.776, 11.113, 0.459], [1.349, 10.829, 1.999], [0.897, 2.589, 2.457], [10.133, 7.138, 0.975], [0.465, 5.735, 9.025]], "Sr": [[2.517, 7.365, 1.18], [7.668, 6.037, 10.038], [3.469, 9.405, 4.871]]}}, "structure_relaxed_by_dft": {"cubic_cell_side_angstrom": 11.283, "positions_angstrom": {"O": [[6.126, 5.824, 2.938], [0.183, 7.251, 1.728], [7.665, 10.519, 3.435], [6.872, 8.191, 3.776], [10.418, 3.338, 10.526], [2.369, 6.573, 6.227], [10.198, 7.826, 10.648], [1.595, 5.071, 8.176], [5.788, 1.321, 3.861], [3.297, 4.008, 6.545], [4.241, 1.548, 5.887], [6.335, 1.761, 9.535], [3.134, 0.922, 10.7], [1.38, 0.658, 8.79], [10.379, 8.616, 3.944], [8.566, 10.404, 7.244], [0.682, 5.441, 10.629], [8.817, 3.859, 6.065], [10.987, 2.575, 8.021], [6.907, 0.962, 1.39], [1.794, 5.237, 4.26], [7.358, 8.448, 10.494], [5.145, 10.009, 3.496], [11.163, 10.165, 1.763], [3.485, 2.105, 8.339], [1.768, 7.824, 4.141], [2.664, 10.298, 1.232], [4.436, 0.85, 1.618], [6.831, 2.251, 6.083], [0.366, 3.787, 1.45], [5.749, 3.192, 2.082], [5.3, 6.257, 10.234], [1.346, 10.454, 3.581], [8.803, 7.287, 5.656], [10.472, 9.591, 8.929], [7.028, 3.882, 4.261], [6.84, 8.568, 6.565], [4.774, 10.181, 10.898], [1.126, 9.074, 10.474], [8.542, 1.975, 4.359], [8.496, 1.418, 10.832], [4.378, 7.357, 4.363], [8.503, 2.883, 8.82], [2.267, 3.054, 3.115], [6.489, 9.24, 1.599], [10.163, 11.196, 4.064], [10.69, 8.916, 6.473], [11.0, 2.337, 3.497], [0.02, 6.561, 5.376], [4.349, 4.233, 4.039], [4.629, 8.295, 8.893], [8.786, 7.956, 1.432], [2.865, 6.927, 10.008], [7.684, 6.522, 7.78], [10.918, 0.161, 6.983], [0.321, 7.365, 8.725], [8.537, 10.488, 0.606], [9.729, 5.582, 0.623], [3.735, 10.732, 8.576], [3.123, 5.378, 1.936], [6.157, 11.015, 6.084], [4.13, 6.047, 8.032], [10.291, 5.046, 8.642], [7.397, 3.723, 10.882], [6.543, 6.359, 5.525], [1.693, 1.83, 6.453], [1.215, 1.196, 1.661], [6.297, 10.237, 8.58], [9.308, 1.236, 1.892]], "P": [[7.474, 7.134, 6.468], [4.224, 6.847, 9.414], [8.303, 0.675, 0.87], [7.885, 3.085, 5.267], [6.55, 9.595, 3.14], [11.26, 8.519, 9.757], [1.525, 6.587, 4.909], [7.487, 2.526, 10.009]], "Si": [[10.138, 10.108, 7.41], [7.767, 8.963, 0.614], [4.914, 9.84, 9.302], [3.194, 2.41, 6.774], [2.944, 4.541, 3.228], [5.78, 4.288, 3.279], [9.733, 1.347, 3.496], [5.758, 1.176, 5.461], [0.588, 1.331, 7.55], [10.023, 3.45, 8.946], [10.275, 7.843, 5.349], [10.927, 4.522, 0.229], [6.989, 10.098, 7.146], [5.857, 6.954, 4.097], [2.961, 0.782, 9.115], [5.687, 1.59, 2.282], [10.995, 9.982, 3.4], [2.877, 5.388, 7.26], [3.824, 11.198, 0.465], [1.345, 10.904, 1.953], [0.898, 2.611, 2.415], [10.132, 7.188, 0.943], [0.443, 5.757, 9.052]], "Sr": [[2.414, 7.406, 1.052], [7.635, 6.083, 10.149], [3.433, 9.392, 4.926]]}}, "run_times": ["melt and quench on the learned potential PET-MAD-S 1.6 (with VASP's single points, to correct its pressure), 6 runs (98 to 103 atoms): 5,105 to 10,872 s each on 4 vCPUs (AMD EPYC).", "r²SCAN+rVV10 relaxation in VASP, 6 runs (98 to 103 atoms): 300 to 1,585 s each on 16 vCPUs (AMD EPYC).", "r²SCAN response to a field in VASP, 4 runs (98 to 103 atoms): 832 to 1,984 s each on 16 vCPUs (AMD EPYC, Intel Xeon).", "r²SCAN+rVV10 force constants in VASP, 4 runs (98 to 103 atoms): 530 to 1,052 s each on 16 vCPUs (AMD EPYC, Intel Xeon).", "r²SCAN+rVV10 elastic constants in VASP, 6 runs (98 to 103 atoms): 644 to 1,401 s each on 16 vCPUs (AMD EPYC, Intel Xeon).", "HSE06 levels in VASP, 4 runs (98 to 103 atoms): 142 to 163 s each on 16 vCPUs (AMD EPYC, Intel Xeon).", "r²SCAN optical spectrum in VASP, 4 runs (98 to 103 atoms): 358 to 668 s each on 16 vCPUs (AMD EPYC, Intel Xeon).", "r²SCAN response to a field in VASP (again, by damped steps, as the Born charges had missed their sum rule) (103 atoms): 1,813 s on 16 vCPUs (AMD EPYC)."]}